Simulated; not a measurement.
{"formula": "Zn2SnO4", "space_group": "P4_122", "property": "a dopant's or impurity's charge states, levels and formation energy", "of": {"defect": "Gd on Sn's site"}, "series": ["Guests on Sn's site in Zn2SnO4 (P4_122)", "Gd on Sn's site in different crystals"], "results": {"r²SCAN": {"method": {"name": "r²SCAN supercell at one k-point, searched from several starting structures in PBEsol, corrected for its size, and set against HSE06's band edges, with the energies of the states that are stable or nearly so from a larger supercell of 280 atoms, with the 4f electrons of Gd held in the core, as many as Gd³⁺ has", "program": "VASP 6.6.1 for the supercells and the alignment of the band edges, and our DFT code for the host's permittivities, gap in HSE06 and competing phases, with our own scripts for the search, the relaxations and the size correction", "known_error": "As it's run here, 23 levels of single acceptors were 0.20 eV from measured ones on average, or 48% of their mean depth, and mostly too deep. It gave no value for 1 more, which may be the harder ones. The tests of the method as it's run here weren't blind: the calculation, and our rules for which values count, were refined after results on those cases had been seen, though nothing was fitted to them. With earlier builds and no larger supercell, a blind test missed our pass mark on 15 acceptors, whose depths were 0.20 eV from measured ones on average (75% of the mean depth), and mostly too large. Any level at which the 4f shell of Gd gains or loses an electron is missing, and so is any charge that needs one. Localised holes have come out as much as 0.8 eV too deep, which for Zn in Ga₂O₃ was 108% of the measured depth. Formation energies were checked only for 8 interstitial 3d metals in Si, and were 0.43 eV (16%) from measured ones on average, and mostly too low.", "formation_energies": "They are VASP's, all raised by 0.39 eV, which is our DFT code's difference from it on single points at a charge of −1, each with its own elements. That is because VASP's PAW files here are lighter. The codes' difference can change with the guest's valence and bonds, so at another charge most of that shift may not apply."}, "values": {"host_band_gap_in_HSE06_eV": 3.27, "stable_charges": [1, 0, -1], "transition_levels": [{"charges": "+1/0", "above_valence_band_eV": null, "below_conduction_band_eV": null}, {"charges": "0/-1", "rests_on": "the carrier's orbital in the distorted cell without it, which avoids self-interaction", "above_valence_band_eV": 0.95, "below_conduction_band_eV": 2.32, "kind": "hole localised at the defect"}], "formation_energy_with_fermi_level_at_valence_band_top_eV": {"+1": 2.99, "0": 3.36, "-1": 4.31}, "formation_energy_with_fermi_level_in_mid_gap_eV": 2.68, "growth_for_these_energies": {"favours_the_defect": "most", "chemical_potentials_from_elements_at_0_K_eV": {"Gd": -8.25, "Sn": -3.41}, "in_equilibrium_with": ["the phases into which the crystal would decompose, in its place", "O₂ gas at 1000 K and 1 bar", "solid SnO₂ from the Materials Project", "solid Gd₂Sn₂O₇ from the Materials Project"]}, "unpaired_electrons_outside_4f_shells": {"+1": 0, "0": 1, "-1": 0}, "further_charges_may_be_stable": true}, "bader_charges": {"method": "Bader's partition of r²SCAN's density in our DFT code, on VASP's structures and spins, in units of e. They are usually much smaller than formal charges.", "by_the_cell's_charge": {"+1": {"guest": 2.14, "atom_that_it_replaces": 2.53, "nearest_neighbours": [{"element": "O", "count": 6, "mean_charge": -1.13, "in_the_perfect_crystal": -1.31}]}, "−1": {"guest": 2.15, "atom_that_it_replaces": 2.53, "nearest_neighbours": [{"element": "O", "count": 6, "mean_charge": -1.34, "in_the_perfect_crystal": -1.31}]}}}, "second_code": {"method": "Our DFT code repeated the stable states in r²SCAN as single points on VASP's structures and spins, with its own PAW files and its own energies of the elements. It then searched each for a lower electronic state, with the spin free and the atoms held. The structures, the band edges, any change in a larger supercell and any hydrogen-like estimate are taken from the first calculation, so those aren't checked. For a localised carrier only the closed shell at its structure was repeated, since its energy is taken from that.", "levels_above_valence_band": {"(0/−1)": {"VASP_eV": 0.95, "dft_eV": 0.93, "difference_as_percent_of_the_gap": -0.5}}, "formation_energy_from_the_elements_in_mid_gap": {"VASP_eV": -2.55, "dft_eV": -2.16, "difference_as_percent": 15.3}, "search_by_charge": {"+1": "It found no state more than 0.05 eV lower.", "−1": "It found no state more than 0.05 eV lower."}}}, "HSE06": {"method": {"name": "HSE06 supercell at one k-point, with the atoms relaxed from where r²SCAN left them after a search in PBEsol, and also from where the other hybrid did, and corrected for its size, with r²SCAN's changes of energy in a larger supercell of 280 atoms, with the 4f electrons of Gd held in the core, as many as Gd³⁺ has", "program": "Our DFT code, after the semilocal runs in VASP 6.6.1, with our own scripts for the search, the relaxations and the size correction", "known_error": "As it's run here, 22 levels of single acceptors were 0.12 eV from measured ones on average, or 29% of their mean depth. It gave no value for 2 more, which may be the harder ones. The tests of the method as it's run here weren't blind: the calculation, and our rules for which values count, were refined after results on those cases had been seen, though nothing was fitted to them. Any level at which the 4f shell of Gd gains or loses an electron is missing, and so is any charge that needs one. It usually binds a localised hole less deeply than the study in r²SCAN does."}, "values": {"host_band_gap_eV": 3.31, "stable_charges": [1, -1], "transition_levels": [{"charges": "+1/-1", "above_valence_band_eV": 0.78, "below_conduction_band_eV": 2.53}], "further_charges_may_be_stable": true}}, "DD-RSH-CAM": {"method": {"name": "DD-RSH-CAM supercell at one k-point, with the atoms relaxed from where r²SCAN left them after a search in PBEsol, and also from where the other hybrid did, and corrected for its size, with r²SCAN's changes of energy in a larger supercell of 280 atoms, with the 4f electrons of Gd held in the core, as many as Gd³⁺ has", "program": "Our DFT code, after the semilocal runs in VASP 6.6.1, with our own scripts for the search, the relaxations and the size correction", "known_error": "As it's run here, 20 levels of single acceptors were 0.53 eV from measured ones on average, or 122% of their mean depth, and mostly too deep. We count that as a miss. It gave no value for 4 more, which may be the harder ones. The tests of the method as it's run here weren't blind: the calculation, and our rules for which values count, were refined after results on those cases had been seen, though nothing was fitted to them. Any level at which the 4f shell of Gd gains or loses an electron is missing, and so is any charge that needs one. Localised holes have come out over 1 eV too deep, which for Li in MgO is over 150% of the measured depth."}, "values": {"host_band_gap_eV": 4.78, "stable_charges": [1, 0, -1], "transition_levels": [{"charges": "+1/0", "below_conduction_band_eV": 2.93}, {"charges": "0/-1", "above_valence_band_eV": 1.9, "below_conduction_band_eV": 2.88}], "capture_of_a_carrier": {"charge_before": 0, "captures": "electron", "zero_phonon_line_eV": 2.88, "relaxation_energy_eV": 1.48, "mean_phonon_energy_meV": 44, "huang_rhys_factor": 33.7, "classical_barrier_to_nonradiative_capture_eV": 0.33, "emission_peak_if_radiative_eV": 1.4, "emission_width_at_300_K_eV": 0.72}, "further_charges_may_be_stable": true}}}, "formation_energy_from_the_elements_in_mid_gap": {"about": "The guest comes from its element at 0 K, and any atom that it replaces returns to its own, so no compound limits their chemical potentials. The Fermi level is in the middle of HSE06's gap, and each method has its own lowest charge there. The elements have r²SCAN's structures and magnetic orders in each method, but for weak moments and moves worth under 0.05 eV, and any change that r²SCAN found in a larger supercell is added in each. Unless it's noted otherwise, the r²SCAN and rev-vdW-DF2 values are VASP's, shifted by our DFT code's difference from it on single points in r²SCAN. The HSE06 value comes from the same code and supercells as its levels, with no dispersion forces. The rev-vdW-DF2 value comes from single points in VASP on r²SCAN's structures and spins, at each charge within 0.5 eV of the lowest in r²SCAN. HSE06's and rev-vdW-DF2's formation energies haven't been checked against measurements. The shift of VASP's values is 0.39 eV upwards. The 4f electrons of Gd are held in the core, in the metal too, which may move all these values alike by some tenths of an eV.", "r²SCAN": {"program": "VASP, shifted towards our DFT code", "charge": -1, "energy_eV": -2.16}, "HSE06": {"program": "our DFT code", "charge": -1, "energy_eV": -2.16, "by_charge_with_fermi_level_at_valence_band_top_eV": {"+1": -2.07, "−1": -0.51}}, "rev-vdW-DF2": {"program": "VASP, shifted towards our DFT code", "charge": -1, "energy_eV": -1.98}, "agreement": {"on_the_sign": "they agree", "spread_eV": 0.18, "spread_as_percent_of_the_mean_size": 9}}, "explaining_quantities": {"about": "These are for the first supercell, and the charges that came out stable, except those whose energy is only an estimate. Each functional relaxes from the last one's structure, and stops once it's predicted to gain under 8 meV more (16 in r²SCAN, after its first step), so distances may be a few hundredths of an Å off its own minimum, or still the last one's. One k-point can split bonds that should be equal, by as much as 6% for a soft centre in a narrow gap, and so a splitting of that size doesn't show a real distortion. A guest's move off its site may be false too. Orbitals are Kohn–Sham ones at the supercell's one k-point, which misses the band edges, and count from that functional's own valence-band top with no correction for the cell's charge, so they aren't transition levels. The nearest atoms needn't all be bonded.", "host_band_edges_on_r²SCAN's_structure_with_the_mean_potentials_aligned": {"r²SCAN": {"valence_band_top_eV": 0.0, "conduction_band_bottom_eV": 2.01}, "HSE06": {"valence_band_top_eV": -0.96, "conduction_band_bottom_eV": 2.31}}, "host_static_permittivity_in_r²SCAN_principal_values": [10.9, 10.9, 10.9], "r²SCAN": {"moments_and_shares": "within VASP's atomic spheres", "nearest_atoms_of_the_replaced_atom_Å": {"O": [2.04, 2.04, 2.08, 2.08, 2.11, 2.11]}, "by_charge": {"+1": {"nearest_atoms_Å": {"O": [2.19, 2.24, 2.25, 2.26, 2.26]}, "guest_off_its_site_Å": 0.3, "largest_move_of_a_host_atom_Å": 0.87, "the_cell's_moment_μB": 0, "highest_filled_orbital": {"eV": -0.02, "percent_on_the_guest": 0}, "lowest_empty_orbital": {"eV": 2.69, "percent_on_the_guest": 1}}, "0": {"nearest_atoms_Å": {"O": [2.17, 2.23, 2.24, 2.28, 2.31, 2.32]}, "guest_off_its_site_Å": 0.13, "largest_move_of_a_host_atom_Å": 0.31, "percent_of_the_trapped_carrier_on_the_guest": 1}, "-1": {"nearest_atoms_Å": {"O": [2.26, 2.26, 2.34, 2.34]}, "guest_off_its_site_Å": 0.15, "largest_move_of_a_host_atom_Å": 0.25, "the_cell's_moment_μB": 0, "highest_filled_orbital": {"eV": 0.16, "percent_on_the_guest": 1}, "lowest_empty_orbital": {"eV": 2.83, "percent_on_the_guest": 0}}}}, "HSE06": {"moments_and_shares": "Hirshfeld's and Voronoi's, in our DFT code", "nearest_atoms_of_the_replaced_atom_Å": {"O": [2.03, 2.03, 2.07, 2.07, 2.1, 2.1]}, "by_charge": {"+1": {"nearest_atoms_Å": {"O": [2.24, 2.24, 2.25, 2.25]}, "guest_off_its_site_Å": 0.28, "largest_move_of_a_host_atom_Å": 0.89, "the_cell's_moment_μB": 0, "highest_filled_orbital": {"eV": 0.03, "percent_on_the_guest": 0}, "lowest_empty_orbital": {"eV": 3.99, "percent_on_the_guest": 0}}, "-1": {"nearest_atoms_Å": {"O": [2.19, 2.19, 2.26, 2.26, 2.35, 2.35]}, "guest_off_its_site_Å": 0.15, "largest_move_of_a_host_atom_Å": 0.27, "the_cell's_moment_μB": 0, "highest_filled_orbital": {"eV": 0.2, "percent_on_the_guest": 0}, "lowest_empty_orbital": {"eV": 4.13, "percent_on_the_guest": 0}}}}, "DD-RSH-CAM": {"moments_and_shares": "Hirshfeld's and Voronoi's, in our DFT code", "nearest_atoms_of_the_replaced_atom_Å": {"O": [2.01, 2.02, 2.06, 2.06, 2.09, 2.09]}, "by_charge": {"+1": {"nearest_atoms_Å": {"O": [2.19, 2.19, 2.25, 2.25, 2.26, 2.26]}, "guest_off_its_site_Å": 0.27, "largest_move_of_a_host_atom_Å": 0.91, "the_cell's_moment_μB": 0, "highest_filled_orbital": {"eV": 0.1, "percent_on_the_guest": 0}, "lowest_empty_orbital": {"eV": 5.49, "percent_on_the_guest": 1}}, "0": {"nearest_atoms_Å": {"O": [2.17, 2.25, 2.26, 2.26, 2.34, 2.35]}, "guest_off_its_site_Å": 0.11, "largest_move_of_a_host_atom_Å": 0.39, "the_cell's_moment_μB": 1, "moment_on_the_guest_μB": 0.01, "highest_filled_orbital": {"eV": 0.13, "percent_on_the_guest": 1}, "lowest_empty_orbital": {"eV": 3.9, "percent_on_the_guest": 3}}, "-1": {"nearest_atoms_Å": {"O": [2.19, 2.19, 2.26, 2.26, 2.35, 2.35]}, "guest_off_its_site_Å": 0.14, "largest_move_of_a_host_atom_Å": 0.27, "the_cell's_moment_μB": 0, "highest_filled_orbital": {"eV": 0.25, "percent_on_the_guest": 0}, "lowest_empty_orbital": {"eV": 5.63, "percent_on_the_guest": 0}}}}}, "structure": {"host": {"relaxed_in": "r²SCAN", "relaxed_by": "our DFT code", "cell": {"a": 6.133, "c": 8.615}, "sites": [["Zn", "4a", 0, 0.225, 0], ["Zn", "4c", 0.2538, 0.2538, 0.375], ["Sn", "4b", 0.5, 0.2339, 0], ["O", "8d", 0.0103, 0.2554, 0.7561], ["O", "8d", 0.2574, 0.4776, 0.9901]], "starting_structure": "a calculated one from the Alexandria database"}, "defect_in_r²SCAN": {"supercell_vectors_Å": [[6.133, 6.133, -8.615], [6.133, -6.133, -8.615], [-6.133, 6.133, -8.615]], "the_16_nearest_atoms_from_the_guest_by_charge_Å": {"+1": [["O", -1.72, 1.33, -0.2], ["O", 1.74, 1.31, 0.14], ["O", 0.25, -0.13, 2.22], ["O", -0.73, -2.13, -0.06], ["O", -0.19, -0.13, -2.24], ["O", 0.79, -2.11, 0.0], ["Sn", 1.72, 1.35, 2.24], ["Sn", -1.66, 1.36, -2.29], ["Zn", -3.16, -0.14, -0.13], ["Zn", 3.19, -0.15, 0.06], ["Zn", -1.52, -1.71, -2.26], ["Zn", 1.59, -1.71, 2.21], ["Zn", -1.52, 2.9, 1.07], ["Zn", 1.56, 2.88, -1.12], ["Zn", -1.46, -0.18, 3.26], ["O", 0.16, 2.8, 2.23]], "0": [["O", 1.67, -1.39, 0.07], ["O", 0.2, 0.28, 2.2], ["O", -1.71, -1.42, -0.24], ["O", -0.26, 0.19, -2.26], ["O", 1.59, 1.67, 0.07], ["O", -1.62, 1.66, -0.16], ["Zn", 1.74, -1.29, 2.14], ["Zn", 3.06, 0.08, -0.03], ["Zn", -1.69, -1.3, -2.23], ["Zn", -3.1, 0.12, -0.07], ["Sn", 1.65, 1.77, 2.12], ["Sn", -1.67, 1.77, -2.19], ["Zn", -1.55, -2.94, 1.03], ["Zn", 1.58, -2.92, -1.11], ["Zn", -1.48, 0.27, 3.23], ["O", 0.11, -2.88, 2.17]], "-1": [["O", 1.69, -1.37, 0.11], ["O", -1.69, -1.37, -0.11], ["O", 0.21, 0.3, 2.23], ["O", -0.21, 0.3, -2.23], ["O", -1.61, 1.7, -0.11], ["O", 1.61, 1.7, 0.11], ["Zn", 1.73, -1.27, 2.18], ["Zn", -1.73, -1.27, -2.18], ["Zn", 3.06, 0.11, 0.01], ["Zn", -3.06, 0.11, -0.01], ["Sn", 1.65, 1.79, 2.15], ["Sn", -1.65, 1.79, -2.16], ["Zn", -1.56, -2.89, 1.08], ["Zn", 1.56, -2.89, -1.07], ["Zn", -1.47, 0.29, 3.25], ["Zn", 1.47, 0.29, -3.25]]}}}, "notes": {"on all the methods": ["Charges from +1 to −1 were calculated, in a supercell of 112 atoms whose images lie 12.2 Å apart. There, at one mean-value k-point, away from Γ, VASP relaxed 34 defect structures with PBEsol, and then, with r²SCAN, the best at each charge that the defect held. A relaxation stops, often at its first step in the second functional, once it is predicted to gain under 4 meV more in the first or 8 meV in the second (16 after its first step), and that gain is counted. One that runs out of steps may have up to 50 meV left. The size correction (after Kumagai and Oba) uses a static permittivity of 10.9. Of the structures in PBEsol, 16 began from random distortions, at charges of +1 and −1, and eight of these came to no usable end. Where PBEsol left other forms near the best there, the lowest few were relaxed in r²SCAN too. That stage found no clearly lower state that is counted.", "The 4f electrons of Gd are held in the core, so any band edge, level or trapping that they would bring is left out.", "The search didn't go past a charge of +1, at which two O are bonded to each other. Such a state can often take a further hole, so a higher charge may be stable.", "This Gd has no valence electron left to give once the defect's charge is −1, so at +1 the further holes are on the host's atoms.", "Only the nearest neighbours are listed, so longer bonds may be left out.", "Every value leaves out spin–orbit coupling, which in r²SCAN hardly changes the host's gap.", "The host was relaxed with its symmetry kept. On a coarser k-mesh that both codes took, VASP's gap with the supercell's PAW files differs from our DFT code's in HSE06 by −0.052 eV (−1.6%), and in DD-RSH-CAM by −0.070 eV (−1.5%). The conduction-band bottom is set by our DFT code's gap, so depths below it from VASP's cells would change by as much against VASP's own.", "DD-RSH-CAM's share of exact exchange comes from the electronic permittivity in r²SCAN, and wasn't made self-consistent. Fitted to the screening in the random-phase approximation on r²SCAN's bands, its inverse range is 1.46 Å⁻¹.", "The search can still miss a lower structure. In 91 settled defects of a random sample, twelve further random starting structures at each charge that they held lowered the least energy at some Fermi level by over 0.1 eV in 11, in r²SCAN's first supercell. The median of those falls was 0.4 eV (17% of the gap), and the largest 1.9 eV. Counting unstable charges too, 27 of 424 states fell by over 0.1 eV. This record's values include no such further random structures.", "To scale any error here, 0.1 eV is 3.1% of this crystal's gap in HSE06. The tests and other runs of ours that the methods' notes cite mostly used earlier builds of the programs."], "on r²SCAN": ["Aligned by the mean electrostatic potential, HSE06's valence-band top lies 0.96 eV below r²SCAN's, and its conduction-band bottom 0.30 eV above r²SCAN's, whose gap is 2.01 eV with the supercell's settings. Unless it is said below, a deep level stays put while those edges move, so its depth changes by that edge's shift.", "With r²SCAN, VASP also relaxed the states that are stable or nearly so in a larger supercell, of 280 atoms whose images lie 16.2 Å apart, and corrected them likewise. That changed their energies by −0.06 eV at +1, +0.02 eV at 0 with the hole trapped, +0.02 eV at 0 with the hole trapped in another way and −0.03 eV at −1. The results include those changes, while the structures and the relaxation that follows a capture are the first cell's. Any other charge takes the change of the nearest one that was repeated without a trapped carrier. Counting from the valence-band top, the first cell alone gave (+1/0) unsettled at 0.29 eV; (0/−1) at 1.00 eV.", "The level (+1/0) isn't settled, since if the localised hole comes out too deep, it comes out too near the valence band. The crossing (+1/−1) doesn't depend on that, and lies 0.66 eV above the valence-band top. At the level (0/−1) the hole is localised on and around one Zn (one with 6 O neighbours). Its energy is taken from the orbital that it empties, in the distorted cell with that orbital filled, since r²SCAN would spread it out, and moves with the valence-band top from r²SCAN to HSE06.", "At a charge of 0 the defect has the localised hole. 28% of its orbital is on one Zn, with 56% in all on four O nearby. The Zn's 6 bonds to O, of 2.04 to 2.27 Å, change by between −0.13 and +0.02 Å.", "These energies put the crystal 7 meV per atom above its competing phases of other formulas, which is within the functional's error, so it is taken as level with them, which narrows the chemical potentials' range or fixes them.", "The following capture's numbers are only for information, and aren't settled, since the carrier is loosely trapped, and in an earlier test in GaN such a one's emission came out 0.8 eV too low, or 23% of its gap. At a charge of 0 the defect can capture an electron from the conduction-band bottom, which frees 2.32 eV. The atoms then move, by 1.5 amu^½ Å in mass-weighted distance, and give 0.66 eV to phonons, so the emission peaks at 1.66 eV. Of that relaxation, 0.26 eV is the correction for the cell's size, mostly for the ions' polarisation beyond it. The motion and its forces are only those within the cell. By the forces that set off that motion, the phonons' mean energy is 62 meV, and so the Huang–Rhys factor is 11. That makes the band 0.48 eV wide at half its height in the cold, and 0.52 eV at 300 K. The two states' parabolas cross 1.0 eV up, which is the classical barrier to capture without light. Any error in HSE06's gap passes into these energies.", "By this method a hole also traps itself in the perfect crystal, by 0.42 eV, so no more than the rest of its depth binds it to the defect.", "These numbers aren't settled, and are only for information. Counted from the valence-band top, the runs put the level (+1/0) at 0.37 eV.", "O₂ is taken as no richer than at 1000 K and 1 bar, and all else is at 0 K.", "In GaN, two holes that spread as far over their neighbours as this one still came out about 0.2 eV too deep, or 6% of its gap, in the larger supercell. The charge 0 is stable by only 0.29 eV, which is within this method's error, so it may not be stable at all. HSE06 often makes so wide a gap too narrow, by a few tenths of an eV or, in the widest, by over 2 eV, so levels may lie further from one edge or both than is given, and one just inside the true gap may be missed. The edges' error also passes into the formation energies of charged states, and of those with a shallow or localised carrier.", "The chemical potentials rest on energies at 0 K in r²SCAN, by our DFT code, of the elements, the host and any competing phases, each relaxed within its symmetry and searched for lower magnetic states in small cells. Those phases were picked from lists of known and predicted crystals by earlier calculations and learned potentials' estimates, so one may have been missed. Unmeasured cells that seem to be only the host with a little of the guest weren't counted.", "In our DFT code's runs too the 4f electrons of Gd were held in the core, which can put a potential that is counted from the metal some tenths of an eV off.", "Between the charges +1 and −1 this Gd's Bader charge changes by only 0.01 e, so the carriers that make that difference probably lie mostly on the host's atoms."], "on HSE06": ["Our DFT code then relaxed the perfect cell and five of the defect's structures in HSE06, on the same lattice. The perfect cell's atoms moved by up to 0.02 Å, which gained 0.13 eV, and the defect's structures were given the same moves beforehand. The valence-band top and the gap of 3.31 eV are HSE06's by our DFT code for the crystal's own cell, whose atoms were relaxed likewise, but on a k-mesh and with its symmetry kept. That widened the gap by 0.04 eV.", "At each structure's end our DFT code searched for a lower electronic state, with the net spin free. The atoms were held in that search, so it can miss a state that is lower only once they have moved. For the states that count it found none more than 0.03 eV lower.", "At a charge of 0 the defect was also relaxed from the structure and spin that it has in DD-RSH-CAM, which gave no clearly lower state that it holds tightly.", "With r²SCAN, VASP also relaxed the states that are stable or nearly so in a larger supercell, of 280 atoms whose images lie 16.2 Å apart, and corrected them likewise. That changed their energies by −0.06 eV at +1, +0.02 eV at 0 and −0.03 eV at −1. HSE06 wasn't run in that cell, and its energies at those charges are given the same changes. Any other charge takes the change of the nearest one that was repeated without a trapped carrier. Where its own hole is spread and not trapped, that state takes the change of the one without it.", "As the Fermi level rises through the gap, the defect's charge goes from +1 to −1. (+1/−1) lies 0.78 eV above the valence-band top and 2.53 eV below the conduction-band bottom. It takes more than one electron at once (negative U), and there the charge 0 lies 0.16 eV higher.", "Counting from the valence-band top, the study from r²SCAN's energies, in HSE06's gap of 3.27 eV on r²SCAN's structure, has (+1/0) unsettled at 0.37 eV; (0/−1) at 0.95 eV. That study's energy at a charge of 0 isn't plain r²SCAN's, whose self-interaction tends to spread a carrier. The trapped hole's energy is taken from its orbital, as calculated in the same structure without that carrier.", "At a charge of −1, it has 6 O at 2.19 to 2.35 Å, where Sn had 6 O at 2.02 to 2.10 Å.", "The defect's own relaxation in HSE06 gained 0.04 eV at +1, 0.10 eV at 0 and 0.02 eV at −1. With self-interaction taken out, the study in r²SCAN traps a hole 0.95 eV from the valence-band top, at a charge of 0. Methods can differ by half an eV or more on such a carrier, even on one structure.", "The following capture's numbers are only for information, and aren't settled, since one of its two states isn't counted as stable. At a charge of 0 the defect can capture an electron from the conduction-band bottom, which frees 2.69 eV. Of that relaxation, 0.26 eV is the correction for the cell's size, mostly for the ions' polarisation beyond it. The motion and its forces are only those within the cell. By the forces that set off that motion, the phonons' mean energy is 54 meV, and so the Huang–Rhys factor is 16. That makes the band 0.50 eV wide at half its height in the cold, and 0.57 eV at 300 K. The two states' parabolas cross 1.0 eV up, which is the classical barrier to capture without light. Any error in HSE06's gap passes into these energies. This capture is at the level (0/−1), 0.62 eV above the valence-band top and 2.69 eV below the conduction-band bottom. That isn't among the levels above, since the state at a charge of 0 misses being stable by 0.16 eV where it comes nearest. In that state, with one unpaired electron and 77% of the atoms' spin on two O, it has 6 O at 2.17 to 2.33 Å, where Sn had 6 O at 2.02 to 2.10 Å.", "HSE06 often makes so wide a gap too narrow, by a few tenths of an eV or, in the widest, by over 2 eV, so levels may lie further from one edge or both than is given, and one just inside the true gap may be missed."], "on DD-RSH-CAM": ["Our DFT code then relaxed the perfect cell and five of the defect's structures in DD-RSH-CAM, on the same lattice. The perfect cell's atoms moved by up to 0.04 Å, which gained 0.55 eV, and the defect's structures were given the same moves beforehand. The valence-band top and the gap of 4.78 eV are DD-RSH-CAM's by our DFT code for the crystal's own cell, whose atoms were relaxed likewise, but on a k-mesh and with its symmetry kept. That widened the gap by 0.08 eV. DD-RSH-CAM's share of exact exchange falls from 100% at short range to 24% at long range, which is the inverse of the crystal's electronic permittivity, and is half way between at 0.3 Å.", "At each structure's end our DFT code searched for a lower electronic state, with the net spin free. The atoms were held in that search, so it can miss a state that is lower only once they have moved. For the states that count it found none more than 0.03 eV lower.", "At a charge of 0 the defect was also relaxed from the structure and spin that it has in HSE06, which gave no clearly lower state that it holds tightly.", "With r²SCAN, VASP also relaxed the states that are stable or nearly so in a larger supercell, of 280 atoms whose images lie 16.2 Å apart, and corrected them likewise. That changed their energies by −0.06 eV at +1, +0.02 eV at 0 and −0.03 eV at −1. DD-RSH-CAM wasn't run in that cell, and its energies at those charges are given the same changes. Any other charge takes the change of the nearest one that was repeated without a trapped carrier. Where its own hole is spread and not trapped, that state takes the change of the one without it.", "Counting from the valence-band top, the study from r²SCAN's energies, in HSE06's gap of 3.3 eV, has (+1/0) unsettled at 0.37 eV; (0/−1) at 0.95 eV. That puts (0/−1) 2.32 eV below HSE06's conduction-band bottom. That study's energy at a charge of 0 isn't plain r²SCAN's, whose self-interaction tends to spread a carrier. The trapped hole's energy is taken from its orbital, as calculated in the same structure without that carrier.", "At a charge of −1, it has 6 O at 2.19 to 2.35 Å, where Sn had 6 O at 2.01 to 2.09 Å. At a charge of 0, with one unpaired electron and 87% of the atoms' spin on one O, it has 6 O at 2.17 to 2.35 Å, where Sn had 6 O at 2.01 to 2.09 Å. At a charge of +1, it has 6 O at 2.19 to 2.26 Å, where Sn had 6 O at 2.01 to 2.09 Å, and lies 0.3 Å off the site, and 2 O atoms have moved 0.9 Å off their sites, and two O have formed a bond of 1.46 Å.", "The defect's own relaxation in DD-RSH-CAM gained 0.10 eV at +1, 0.80 eV at 0 and 0.05 eV at −1. With self-interaction taken out, the study in r²SCAN traps a hole 0.95 eV from the valence-band top, at a charge of 0. Methods can differ by half an eV or more on such a carrier, even on one structure.", "At a charge of 0 the defect can capture an electron from the conduction-band bottom, which frees 2.88 eV. The atoms then move, by 3.8 amu^½ Å in mass-weighted distance, and give 1.48 eV to phonons, so the emission peaks at 1.40 eV. Of that relaxation, 0.29 eV is the correction for the cell's size, mostly for the ions' polarisation beyond it. The motion and its forces are only those within the cell. By the forces that set off that motion, the phonons' mean energy is 44 meV, and so the Huang–Rhys factor is 34. That makes the band 0.60 eV wide at half its height in the cold, and 0.72 eV at 300 K. The two states' parabolas cross 0.33 eV up, which is the classical barrier to capture without light. Any error in DD-RSH-CAM's gap passes into these energies. Stiff modes rule the phonons' mean energy, so the Huang–Rhys factor is a lower bound. This isn't the light of a transition within Gd's own d or f shells, which wasn't calculated. This hybrid's light, as it's calculated here, wasn't checked against measurement.", "The charge 0 is stable by only 0.02 eV, which is within this method's error, so it may not be stable at all. In the study in r²SCAN, the last hole at a charge of +1 is bound hardly more deeply, if at all, than one that traps itself in the perfect crystal, which gains 0.42 eV with its self-interaction avoided. So it may belong or pass to the host, and that charge may not be stable. In our tests on oxides of Zn, Cd or main-group metals, DD-RSH-CAM's gap was usually wider than the measured one, in nine of them by 0.7 eV on average. So this gap may be too wide, and levels may lie nearer one edge or both than is given.", "The search can miss holes that are trapped on separate anions, and the hybrid was given a further start for them only where its notes say so, on one choice of atoms. So a state with several holes may lie lower than any here, by some tenths of an eV or more, which would move or add levels on the valence band's side."]}, "run_times": ["HSE06 single point, with a search for lower states, in our DFT code (112 atoms): 18 s on one H100.", "HSE06 relaxation, with a search for lower states, in our DFT code (112 atoms): 21 s on one H200.", "HSE06 band edges of the host in our DFT code (28 atoms): 30 s on 16 vCPUs (AMD EPYC).", "HSE06 relaxation of the host's own cell in our DFT code (28 atoms): 87 s on 8 vCPUs (AMD EPYC).", "HSE06 band edges of the host in our DFT code (28 atoms): 61 s on 8 vCPUs (AMD EPYC).", "HSE06 relaxation, with a search for lower states, in our DFT code, 5 runs (112 atoms): 600 to 4,515 s each on 16 vCPUs (AMD EPYC, Intel Xeon).", "DD-RSH-CAM single point, with a search for lower states, in our DFT code, 2 runs (112 atoms): 222 to 419 s each on 16 vCPUs (AMD EPYC).", "DD-RSH-CAM relaxation, with a search for lower states, in our DFT code, 6 runs (112 atoms): 544 to 8,060 s each on 16 vCPUs (AMD EPYC, Intel Xeon).", "DD-RSH-CAM band edges of the host in our DFT code (28 atoms): 41 s on 16 vCPUs (AMD EPYC).", "DD-RSH-CAM relaxation of the host's own cell in our DFT code (28 atoms): 169 s on 8 vCPUs (Intel Xeon).", "DD-RSH-CAM band edges of the host in our DFT code (28 atoms): 123 s on 8 vCPUs (AMD EPYC).", "HSE06 single point, with a search for lower states, in our DFT code (112 atoms): 170 s on 16 vCPUs (Intel Xeon).", "HSE06 single point of a reference in our DFT code, 2 runs (2 atoms): 22 to 27 s each on 8 vCPUs (AMD EPYC).", "r²SCAN single point, with a search for lower states, in our DFT code, 4 runs (112 atoms): 42 to 158 s each on 16 vCPUs (AMD EPYC, Intel Xeon).", "r²SCAN single point of a reference in our DFT code, 2 runs (2 atoms): 3 to 6 s each on 8 vCPUs (AMD EPYC)."]}